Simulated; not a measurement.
{"property": "core-level binding energies and their shifts (XPS)", "surface": "β-Si₃N₄(0001) with 6.0 NH₂ and 6.0 NH per nm²", "species": "CO (carbon monoxide), after a reaction on the surface. It has become CH2NO (with NH2 from the slab, bonded to the surface's Si). Within the slab 1 Si–N bond opened.", "structure_from": "r²SCAN+rVV10 in our DFT code relaxed it, after a search with a learned potential. That search was for the whole adsorbate and met this product on the way, so other products may lie lower, and the barrier to it wasn't calculated. In that functional it lies at -0.26 eV from the clean slab and the free adsorbate.", "series": ["Core levels of the products of the adsorption of light diatomic gases on β-Si₃N₄(0001) with 6.0 NH₂ and 6.0 NH per nm², changing the molecule", "Core levels of the products of the adsorption of CO on NHx-ended nitrides, changing the nitride", "Core levels of the products of the adsorption of CO on NHx-ended silicon nitride, changing its form and face", "Core levels of the products of the adsorption of CO on the metals, nitrides and oxides that meet in selective deposition, changing the surface", "Core levels of the products of the adsorption of CO on β-Si₃N₄(0001), changing how the surface is ended"], "slab": "The slab was cut from the bulk crystal, with five atomic planes. Its lowest layers are held at the bulk's places, and their cut bonds are capped with H. Its top was annealed with the learned potential PET-MAD-S 1.6, and r²SCAN+rVV10 then chose among several forms. Here its cell has 45 Si, 69 N, 45 H, C and O in all, on 1.50 nm², which makes 0.67 of the added species per nm². The crystal's own narrow channels run straight through the slab, to its held back.", "definition": "A binding energy is the energy that takes one electron out of that atom's core shell, with the other electrons relaxed and the nuclei held, as in the main line of an X-ray photoelectron spectrum (XPS). It counts from the clean face's vacuum level, with the substrate's own lines held where they are on the clean face, as spectra are aligned in practice. A measured spectrum counts from the sample's Fermi level, and so lies several eV lower, so it's the distances between the lines here, the substrate's included, that compare with one. A shift is this line less the other, so that a positive one is a higher binding energy. Its initial-state part is the change in the depth of the shell's Kohn–Sham level without a hole, and its final-state part is the rest, which is negative where the hole is better screened. Satellites, multiplets and vibrations are left out.", "method": "Plane-wave PAW DFT in VASP 6.6.1, in r²SCAN, HSE06 and PBEsol, all on that one structure, with a cutoff of 450 eV, real-space projectors, Gaussian smearing of 0.05 eV, the Γ point, and the Coulomb kernel cut off across the vacuum. The PAW files are Si_GW, N_GW, H, C and O. Each energy is the difference of two self-consistent total energies, with and without the hole (ΔSCF). The hole is spherical and has no spin, and the rest of the core is frozen. The runs have no spin. The electron leaves the slab. Our own classical correction turns the thin slab, with a hole in every cell, into a thick solid with one hole. It treats the hole as a charge in a layered dielectric (after Komsa and Pasquarello, Phys. Rev. Lett. 110, 095505, 2013), whose permittivity is the slab's own answer to a field in r²SCAN. With a hole the bands' fillings are held, with few or no empty bands, so VASP's warnings of too few bands and of their order are expected. The energy is minimised until a step gains under 3 meV, or for at most 16 steps (twice, if those still gain over 30), in PBEsol from the ground state's orbitals, and then in each other functional from the last one's. That aims at the state which grows out of the ground state, though where the hole pulls an empty level down, electrons can drift into it. Charges are Bader's, from critic2, and count the hole's own. They're only a rough guide to a shift, since a hole makes its atom's basin swell, and the border between two atoms of one element moves easily. So a species' gain of Bader electrons overstates what the hole draws from the slab, most of all where its atom is bonded to the surface. A bond here is a distance within about 0.4 Å of the sum of two covalent radii.", "scale": "The calculation gives only differences, so each functional is made to match one measured line of each element, which no shift depends on: C 1s at 290.84 eV in CH4 gas (as given by Wang and Chong, 2025); O 1s at 539.9 eV in H2O gas (as given by Ozaki et al., 2016); Si 2p3/2 at 107.1 eV in SiH4 gas (our estimate from the 107.3 eV that Ozaki et al., 2016 give for Si 2p, which we take for the doublet's centre); N 1s at 405.52 eV in NH3 gas (as given by Jana and Herbert, 2023).", "known_errors": "Our lab check was on OH, water and small molecules on oxides, half of them on TiO₂. r²SCAN missed 14 measured shifts between two lines of one element in one sample by 0.30 eV on average, or 11% of their mean size (HSE06 by 0.31 eV and PBEsol by 0.29 eV), and by 1.1 at most, and had the right sign in 14 of the 14 of 0.2 eV or more. It missed 4 distances between lines of unlike elements by 0.34 eV on average, or 0.16% (HSE06 by 0.26 eV and PBEsol by 0.53 eV), and by 0.5 at most. That met our own marks. It had no case like this one, with such a species on this sort of substrate, so these values' errors may be larger. On the molecules by which we chose the PAW files, r²SCAN's shifts differed on average from those of all-electron PySCF, whose whole core relaxes, by 0.05 eV for C (1%; 10 molecules; 0.03 eV in the final-state part alone), 0.03 eV for O (2%; 8 molecules; 0.05 eV in the final-state part alone), 0.18 eV for Si (7%; 6 molecules; 0.11 eV in the final-state part alone) and 0.04 eV for N (1%; 8 molecules; 0.02 eV in the final-state part alone). In tests on a few insulators and semiconductors, a line moved by 0.03 eV on average and 0.16 at most with the holes twice as far apart, at the same coverage (21 holes, in PBEsol); by 0.03 eV on average and 0.10 at most with a thicker slab (9 holes, in PBEsol); by 0.01 eV on average and 0.08 at most with a finer k-mesh (15 holes, in PBEsol); by 0.03 eV on average and 0.13 at most with a cutoff of 600 eV and exact projectors (9 holes, in r²SCAN). Between our thin slabs of one compound, the distance of the substrate's own lines from each other varies by up to about 0.4 eV (0.7 in SrTiO₃). No shift of a surface species from a free molecule was checked against measurements, and such a one also has the error of the face's vacuum level. The lines are for this coverage, and include the field of the species in the other cells. In three PBEsol tests outside metals, a quarter of the coverage moved a line by 0.14 to 0.37 eV, or 14 to 27% of the species' change to the vacuum level. A line also depends on its structure: bonds 0.02 Å shorter moved one molecule's Hf 4f by 0.22 eV.", "substrate": {"about": "Its own lines are of a hole on one atom near the clean slab's middle, which is only 4 Å under its outermost atoms, moved by their initial-state shifts to the mean of that element's atoms there.", "binding_energy_eV": {"Si 2p3/2": {"r²SCAN": 104.67, "HSE06": 104.68, "PBEsol": 104.55}, "N 1s": {"r²SCAN": 400.42, "HSE06": 400.44, "PBEsol": 400.55}}, "standard_deviation_of_those_atoms'_levels_in_r²SCAN_eV": {"Si": 0.05, "N": 0.1}, "electronic_permittivity_in_the_slab's_middle_in_r²SCAN": 4.0, "change_of_the_vacuum_level_from_the_clean_face's_in_r²SCAN_eV": 0.25}, "lines": [{"line": "C 1s", "atom": "C1", "which_is": "C in CO, bonded to O, and to N and Si of the surface", "atoms_like_it_with_itself": 1, "bond_lengths_ang": {"O": [1.23], "surface N": [1.36], "surface Si": [1.94]}, "height_over_the_clean_face's_outermost_heavy_atom_ang": 0.3, "doubt": "Its energy was slow to settle, probably as electrons drifted into a level that the hole pulls down. So every functional's value may include some or all of that transfer, and a measured line may be split, or lie higher. ", "binding_energy_eV": {"r²SCAN": 290.84, "HSE06": 291.09, "PBEsol": 290.79}, "shifts": [{"from": "free CO's C bonded to O", "eV": {"r²SCAN": -5.5, "HSE06": -5.43, "PBEsol": -5.6}, "initial-state_part_in_r²SCAN_eV": -1.58, "final-state_part_in_r²SCAN_eV": -3.92}], "in_r²SCAN": {"bader_charge_without_and_with_the_hole_e": [0.9, 0.06], "species'_gain_of_bader_electrons_with_the_hole": 1.08, "correction_for_the_hole's_images_already_included_eV": 2.09}}, {"line": "O 1s", "atom": "O2", "which_is": "O in CO, bonded to C", "atoms_like_it_with_itself": 1, "bond_lengths_ang": {"C": [1.23]}, "hydrogen_bonds": ["accepted from N, 2.13 Å from the H"], "height_over_the_clean_face's_outermost_heavy_atom_ang": 1.0, "doubt": "Its energy was slow to settle, probably as electrons drifted into a level that the hole pulls down. So every functional's value may include some or all of that transfer, and a measured line may be split, or lie higher. ", "binding_energy_eV": {"r²SCAN": 534.83, "HSE06": 534.8, "PBEsol": 534.9}, "shifts": [{"from": "free CO's O bonded to C", "eV": {"r²SCAN": -7.82, "HSE06": -7.8, "PBEsol": -7.85}, "initial-state_part_in_r²SCAN_eV": -4.54, "final-state_part_in_r²SCAN_eV": -3.28}], "in_r²SCAN": {"bader_charge_without_and_with_the_hole_e": [-1.22, -0.7], "species'_gain_of_bader_electrons_with_the_hole": 0.47, "correction_for_the_hole's_images_already_included_eV": 2.14}}, {"line": "Si 2p3/2", "atom": "Si3", "which_is": "surface Si bonded to 3 N, and to C of the species", "atoms_like_it_with_itself": 1, "bond_lengths_ang": {"N": [1.7, 1.73, 1.73], "species C": [1.94]}, "height_over_the_clean_face's_outermost_heavy_atom_ang": -1.4, "binding_energy_eV": {"r²SCAN": 104.58, "HSE06": 104.64, "PBEsol": 104.47}, "shifts": [{"from": "the substrate's own line", "eV": {"r²SCAN": -0.09, "HSE06": -0.04, "PBEsol": -0.08}, "initial-state_part_in_r²SCAN_eV": -0.14, "final-state_part_in_r²SCAN_eV": 0.05}], "in_r²SCAN": {"bader_charge_without_and_with_the_hole_e": [3.0, 2.7], "correction_for_the_hole's_images_already_included_eV": 1.95}}, {"line": "N 1s", "atom": "N4", "which_is": "surface N bonded to 2 H, and to C of the species", "atoms_like_it_with_itself": 1, "bond_lengths_ang": {"H": [1.01, 1.01], "species C": [1.36]}, "hydrogen_bonds": ["donated to N, 2.33 Å from the H"], "height_over_the_clean_face's_outermost_heavy_atom_ang": 0.8, "binding_energy_eV": {"r²SCAN": 403.5, "HSE06": 403.5, "PBEsol": 403.46}, "shifts": [{"from": "the substrate's own line", "eV": {"r²SCAN": 3.08, "HSE06": 3.06, "PBEsol": 2.9}, "initial-state_part_in_r²SCAN_eV": 2.07, "final-state_part_in_r²SCAN_eV": 1.01}], "in_r²SCAN": {"bader_charge_without_and_with_the_hole_e": [-1.33, -1.34], "correction_for_the_hole's_images_already_included_eV": 2.14}}], "agreement_of_the_functionals": {"shifts_whose_sign_they_agree_on": 3, "shifts_whose_sign_they_disagree_on": 0, "other_shifts_within_0.1_eV_of_zero_in_one_or_more": 1, "their_mean_span": "0.11 eV, or 3% of the shifts' mean size"}, "clean_face's_top_atoms'_binding_energies_in_r²SCAN_eV": ["N bonded to 2 H and Si, 0.0 Å deep: 402.16", "Si bonded to 4 N, 1.4 Å deep: 104.83", "N bonded to H and 2 Si, 1.5 Å deep: 400.95", "N bonded to 3 Si, 1.2 Å deep: 400.59", "Si bonded to 4 N, 2.9 Å deep: 104.71", "N bonded to 3 Si, 2.9 Å deep: 400.64"], "structure": {"about": "In Å, with z along the outward normal. The atoms with lines are numbered, and the rest of the species and the slab's nearest atoms follow.", "cell_ang": [[13.158, 0.0, 0.0], [-6.579, 11.395, 0.0], [0.0, 0.0, 21.0]], "atoms": ["C1 0.00 0.00 0.00", "O2 0.66 -0.78 0.69", "Si3 -0.67 -0.67 -1.69", "N4 -0.35 1.22 0.49", "H 0.08 1.52 1.35", "H -0.76 1.90 -0.12", "N -0.01 -2.23 -1.78", "N -0.20 0.12 -3.15", "N -2.38 -0.89 -1.52", "H 1.58 -2.57 -0.01", "H -0.29 -2.84 -1.01", "H 1.46 2.07 -1.02", "H -2.39 2.43 -0.94", "Si -0.67 -0.71 -4.60", "N 1.83 1.48 -1.76", "Si -3.03 -2.49 -1.67", "Si -3.44 0.46 -1.67", "Si 0.83 1.51 -3.14", "N -2.42 1.83 -1.76", "Si 0.49 -3.12 -3.14", "H 3.63 -0.43 -0.06", "N 2.13 -3.39 -0.25", "N -2.39 -0.91 -4.57", "N 0.04 -2.29 -4.60", "N -2.47 -3.30 -0.26", "H -2.35 -2.75 0.57", "H 2.62 -3.73 0.57"]}, "run_times": ["the ground state of a slab in VASP, in PBEsol and then r²SCAN and then HSE06, with its answer to a field (161 atoms): 1,205 s on 16 vCPUs (AMD EPYC).", "a core hole of a slab in VASP, in PBEsol and then r²SCAN and then HSE06, 4 runs (161 atoms): 749 to 1,346 s each on 16 vCPUs (AMD EPYC, Intel Xeon)."]}